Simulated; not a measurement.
{"formula": "BiSe2", "space_group": "C2/m", "property": "spin–orbit splittings at the band edges", "method": {"name": "r²SCAN with spin–orbit coupling", "program": "dft", "known_error": "In our tests on 11 semiconductors with no atom heavier than tellurium, r²SCAN's split-off energies were typically 5% under the measured ones (in Carrier and Wei, arXiv:cond-mat/0403409), while its gaps are usually too narrow, and its spin splittings have had only one test against measurement (Sakano et al., arXiv:1205.3005)."}, "notes": ["The bands, and so the gap, were made self-consistent with spin–orbit coupling, with no atom moved.", "The crystal has an inversion, which with time reversal keeps every level twofold, so no band's spins are split.", "Coordinates of k are in the reciprocal axes of the conventional cell.", "The remaining notes are on the crystal's structure and ground state.", "A crystal with this formula and space group has been made, but this one began from another, predicted structure, and needn't have the same arrangement of atoms.", "The ground state's two gaps alone don't show whether spin–orbit coupling has inverted the bands.", "Without spin–orbit coupling, the gap in r²SCAN+rVV10 of a compound of Pb, Bi or Po can be far wider than the real one, as it is in PbTe and Bi₂Te₃.", "With spin–orbit coupling a gap in r²SCAN+rVV10 is usually too narrow, unless the bands are inverted, so it needn't be nearer the real one than the gap without."], "caution": "Some of these results are doubtful; see the notes after them.", "structure": {"cell": {"a": 9.819, "b": 4.335, "c": 8.095, "beta": 94.78}, "sites": [["Bi", "4i", 0.1917, 0, 0.2197], ["Se", "4i", 0.1305, 0, 0.8544], ["Se", "4i", 0.3869, 0, 0.5338]], "relaxed_in": "r²SCAN+rVV10", "starting_structure": "a calculated one from the Alexandria database"}, "values": {"r²SCAN_gap_without_the_coupling_eV": 0.61, "r²SCAN_gap_with_the_coupling_eV": 0.45, "valence_top_at": "zone-boundary point k = (1, 0, −0.5)", "conduction_bottom_at": "near k = (0, 0.43, 0.5)", "valence_spin_splitting_meV": 0, "valence_spin_splitting_coefficient_α_eV_Å": 0, "conduction_spin_splitting_meV": 0, "conduction_spin_splitting_coefficient_α_eV_Å": 0}, "ground_state": {"method": "r²SCAN+rVV10", "program": "dft", "energy_above_hull_meV_per_atom": 76, "magnetic_order": "none"}, "notes_on_the_results": {"notes": ["In so narrow a gap the coupling may have inverted the bands, which this calculation doesn't check.", "Without the coupling, neither edge is a threefold level that lies clear of the other bands, so no split-off energy is given.", "The remaining notes are on the crystal's structure and ground state.", "Another structure of this formula, one from the Materials Project in space group C2/m too but with its atoms arranged differently, lies 61 meV per atom below the crystal."]}, "run_times": {"this_property": ["r²SCAN single point, 2 runs (6 atoms): 7 s (72 k-points) and 13 s (240 k-points) on 4 vCPUs (AMD EPYC).", "r²SCAN single point with band energies (6 atoms, 144 k-points, bands at 219 k-points): 11 s on 16 vCPUs (AMD EPYC).", "r²SCAN single point with band energies, 4 runs (6 atoms, 144 k-points): from 9 s (bands at 11 k-points) to 20 s (bands at 57 k-points) on 4 vCPUs (AMD EPYC), summing to 55 s.", "r²SCAN+SOC single point with band energies (6 atoms, 96 k-points, with a search for the band edges over many further k-points): 10 s on 16 vCPUs (AMD EPYC).", "Together these used 11 vCPU-minutes."]}}